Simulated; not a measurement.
{"formula": "Cd5OS4", "space_group": "I-4m2", "property": "elastic stiffness", "method": {"name": "r²SCAN, from the stresses under strains of about 1% with the atoms relaxed, at 0 K", "program": "dft", "known_error": "In our tests of r²SCAN on semiconductors and insulators without moments, the bulk modulus was typically 6% from the measured one (167 crystals), and the shear modulus 4%, mostly too high (57)."}, "notes": ["The constants are the independent ones, in Voigt's notation, with x along a and y in the plane of a and b.", "The first three moduli are a polycrystal's, as Hill's means of Reuss's and Voigt's bounds, and they give the sound speeds and the Debye temperature. The hydrostatic bulk modulus is a single crystal's, in the limit of zero pressure. The minimum conductivity is Cahill's estimate of what vibrations alone would carry in the same solid fully disordered, at high temperature, and isn't the crystal's.", "An elastically stable crystal can still have unstable vibrations.", "The remaining notes are on the crystal's structure and ground state.", "The gap of an oxide of Zn, Cd, In or tetravalent Sn in r²SCAN is often half the real one."], "values": {"bulk_modulus_GPa": 67.0, "shear_modulus_GPa": 16.3, "young_modulus_GPa": 45.3, "poisson_ratio": 0.39, "elastically_stable": true, "elastic_constants_GPa": {"C11": 101, "C12": 48.3, "C13": 61.0, "C33": 68.9, "C44": 22.9, "C66": 12.1}, "density_g_per_cm3": 5.07, "hydrostatic_bulk_modulus_GPa": 66.1, "bulk_modulus_bounds_GPa": [66.1, 68.0], "shear_modulus_bounds_GPa": [14.3, 18.3], "universal_anisotropy_index": 1.4, "bulk_over_shear_modulus": 4.11, "young_moduli_along_x_y_z_GPa": [46.6, 46.6, 19.2], "linear_compressibilities_along_x_y_z_per_TPa": [2.76, 2.76, 9.63], "longitudinal_sound_speed_km_per_s": 4.19, "transverse_sound_speed_km_per_s": 1.79, "mean_sound_speed_km_per_s": 2.03, "debye_temperature_K": 212, "minimum_lattice_thermal_conductivity_W_per_m_K": 0.53}, "structure": {"cell": {"a": 4.093, "c": 27.639}, "sites": [["Cd", "2a", 0, 0, 0], ["Cd", "4e", 0, 0, 0.2165], ["Cd", "4e", 0, 0, 0.3913], ["O", "2c", 0, 0.5, 0.25], ["S", "4f", 0, 0.5, 0.0543], ["S", "4f", 0, 0.5, 0.6627]], "relaxed_in": "r²SCAN", "starting_structure": "a calculated one, made by putting other elements into a structure from the Materials Project or the Crystallography Open Database and relaxing it with the learned potential PET-OMat"}, "ground_state": {"method": "r²SCAN", "program": "dft", "energy_above_hull_meV_per_atom": 48, "magnetic_order": "none"}, "run_times": {"this_property": ["r²SCAN relaxation in a fixed cell for the elastic constants, 3 runs (10 atoms, 100 k-points): from 16 s (3 steps) to 22 s (5 steps) on 16 vCPUs (AMD EPYC), summing to 59 s.", "r²SCAN relaxation in a fixed cell for the elastic constants, 2 runs (10 atoms, 100 k-points): 19 s (2 steps) and 43 s (4 steps) on 4 vCPUs (AMD EPYC).", "Together these used 20 vCPU-minutes."]}}